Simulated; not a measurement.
{"formula": "Fe2Se3S", "space_group": "Pm", "property": "Bader charges", "method": {"name": "r²SCAN, with Bader's analysis of the density", "program": "our DFT code", "known_error": "In our tests on over 100 crystals, our DFT code's and VASP's mean charges of an element differed by 0.01 e in the median, and by about 0.3 e at most, in perchlorates, where our DFT code's match a calculation with all the electrons."}, "notes": ["A Bader charge is not an oxidation state: in a salt it's usually smaller, and in an alloy it also counts how the atoms share the space.", "Our own script averages the atoms' charges, and gives any maximum of the density on a bond between two like atoms of a non-metal or metalloid to those atoms."], "values": {"mean_charges_e": {"Fe": 0.67, "Se": -0.27, "S": -0.53}, "mean_basin_volumes_Å3": {"Fe": 10.0, "Se": 18.9, "S": 17.6}}, "structure": {"cell": {"a": 4.704, "b": 3.534, "c": 5.674, "beta": 91.01}, "sites": [["Fe", "1a", 0, 0, 0], ["Fe", "1b", 0.4848, 0.5, 0.4875], ["Se", "1a", 0.2013, 0, 0.6242], ["Se", "1a", 0.7759, 0, 0.3632], ["Se", "1b", 0.6998, 0.5, 0.869], ["S", "1b", 0.2789, 0.5, 0.1254]], "relaxed_in": "r²SCAN", "starting_structure": "a calculated one from the Open Quantum Materials Database"}, "ground_state": {"method": "r²SCAN", "program": "our DFT code", "energy_above_hull_meV_per_atom": 38, "magnetic_order": "none"}, "notes_on_the_results": {"notes": ["The remaining notes are on the crystal's structure and ground state.", "At its size, the gap in r²SCAN is typically 20 to 40% too narrow, by our tests, and can be under half the real one."]}, "run_times": {"this_property": ["Our DFT code, r²SCAN single point with Bader charges (6 atoms, 400 k-points): 27 s on 4 vCPUs (AMD EPYC)."]}}